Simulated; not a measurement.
{"title": "Re dissolved in OsAl", "series": ["Guests in OsAl, on the Al site", "Guests in OsAl, on the Os site", "Re in intermetallic compounds, on a host atom's site"], "method": "Plane-wave PAW DFT in our DFT code, in a neutral periodic cell of the ideal crystal, of fixed size, at 0 K, with no zero-point energy or spin–orbit coupling. The learned potential PET-MAD-S 1.6 proposed starting structures, and gives none of the values. r²SCAN relaxed them with quicker settings: a 2×2×2 k-mesh, a smearing of 0.2 eV, coarser grids, larger cores for a host's late metals, and plane waves that fade out around 390 eV. r²SCAN's energies are single points at those structures, on a 5×5×5 mesh (interpolated from a coarser one) with that cutoff at 570 eV and a search for lower electronic and magnetic states, and are extrapolated from a smearing of 0.1 eV to none. PBEsol, RPBE and optB86b-vdW gave single points on the coarse mesh, with spin only where r²SCAN has moments and with those structures stretched to each one's own lattice, and take r²SCAN's correction for the mesh.", "definitions": "A solution energy is that of putting one guest atom in the crystal, and is positive where that costs energy. The guest comes from hexagonal close-packed Re. A removed host atom goes to a reservoir at either of two limits. Each is where the host meets that pure element (hexagonal close-packed Os; face-centred cubic Al) or, if that comes first, where the other element's vacancies cost nothing. Each method has its own limits, which are named as in r²SCAN. These are outer bounds, which ignore antisites, the host's other compounds and any that the guest would form. A relaxation volume is by how much the defect would swell a free crystal, from the cell's pressure. The strain energy is roughly what that swelling would take off the solution energy, and hasn't been taken off. A route's highest saddle includes the making of any vacancy, and so is its activation energy in equilibrium, along its easiest direction. Routes and sites that aren't listed aren't compared, and may be lower.", "known_errors": "These solution energies haven't been checked against measurements. In compounds, activation energies were on average 51% off the measured ones, and 9 of 10 were too high. That misses our mark for the values. In tests, a final mesh 1.6 times as dense moved 9 solution energies by 0.03 eV on average (0.9% of their size, and 0.06 eV at most). Cells of twice the size moved 15 solution energies by 0.05 eV on average (1.4% of their size, and 0.19 eV at most). VASP in our DFT code's place moved 9 solution energies by 0.01 eV on average (0.3% of their size, and 0.03 eV at most).", "doubts": ["Some of these results are doubtful; see the notes after them."], "host": {"name": "OsAl", "structure": "CsCl type", "space_group": "Pm-3m (221)", "r²SCAN lattice constants, Å": [2.998, 2.998, 2.998], "r²SCAN bulk modulus, GPa": 253, "supercell": "108 sites, at least 12.72 Å from their images", "formation energy, eV per atom": {"r²SCAN": -0.44, "PBEsol": -0.35, "RPBE": -0.36, "optB86b-vdW": -0.37}, "r²SCAN mean Bader charges, e": {"Os": -2.29, "Al": 2.29}, "r²SCAN chemical potentials, in eV from the pure elements'": {"Os-rich": {"Os": 0.0, "Al": -0.89}, "Al-rich": {"Os": -0.89, "Al": 0.0}}}, "sites": {"on the Os site": {"solution energy, eV": {"against pure Os": {"r²SCAN": 0.78, "PBEsol": 0.7, "RPBE": 0.7, "optB86b-vdW": 0.71}, "Os-rich": {"r²SCAN": 0.78, "PBEsol": 0.7, "RPBE": 0.7, "optB86b-vdW": 0.71}, "Al-rich": {"r²SCAN": -0.11, "PBEsol": 0.0, "RPBE": -0.03, "optB86b-vdW": -0.02}}, "agreement": "r²SCAN, PBEsol, RPBE and optB86b-vdW put its value against pure Os from 0.70 to 0.78 eV, a spread of 10% of r²SCAN's value.", "in r²SCAN": {"guest's nearest atoms' distances, Å": {"Al": [2.65, 2.65, 2.65, 2.65, 2.65, 2.65, 2.65, 2.65], "Os": [2.94, 2.95, 2.95, 2.95, 2.96, 2.96]}, "guest's Bader charge, e": -1.54, "guest's Bader volume, Å³": 21.4, "guest's moment, μB": 0.0, "relaxation volume, Å³": 1.3, "those distances in the perfect crystal, Å": {"Al": [2.6, 2.6, 2.6, 2.6, 2.6, 2.6, 2.6, 2.6], "Os": [3.0, 3.0, 3.0, 3.0, 3.0, 3.0]}, "guest's distance from the site, Å": 0.01, "largest move of a host atom, Å": 0.05, "strain energy of the fixed cell, eV": 0.0, "atoms around the guest (x y z from it, Å)": "Al -1.53 -1.53 1.53; Al -1.53 -1.53 -1.53; Al -1.52 1.53 -1.53; Al 1.53 -1.53 1.53; Al -1.53 1.53 1.53; Al 1.53 1.53 1.52; Al 1.53 -1.53 -1.53; Al 1.53 1.53 -1.52; Os -2.94 0.00 0.00; Os 0.00 -2.95 0.00; Os 0.00 0.00 2.95; Os 0.01 0.00 -2.95; Os 0.00 2.96 0.00; Os 2.96 0.00 0.00"}}, "on the Al site": {"solution energy, eV": {"against pure Al": {"r²SCAN": 0.83, "PBEsol": 0.97, "RPBE": 0.91, "optB86b-vdW": 1.01}, "Os-rich": {"r²SCAN": -0.05, "PBEsol": 0.26, "RPBE": 0.18, "optB86b-vdW": 0.27}, "Al-rich": {"r²SCAN": 0.83, "PBEsol": 0.97, "RPBE": 0.91, "optB86b-vdW": 1.01}}, "agreement": "r²SCAN, PBEsol, RPBE and optB86b-vdW put its value against pure Al from 0.83 to 1.01 eV, a spread of 22% of r²SCAN's value.", "in r²SCAN": {"guest's nearest atoms' distances, Å": {"Os": [2.6, 2.6, 2.6, 2.6, 2.6, 2.6, 2.6, 2.6], "Al": [3.02, 3.02, 3.03, 3.03, 3.03, 3.03]}, "guest's Bader charge, e": 0.51, "guest's Bader volume, Å³": 13.6, "guest's moment, μB": 0.0, "relaxation volume, Å³": 2.9, "those distances in the perfect crystal, Å": {"Os": [2.6, 2.6, 2.6, 2.6, 2.6, 2.6, 2.6, 2.6], "Al": [3.0, 3.0, 3.0, 3.0, 3.0, 3.0]}, "guest's distance from the site, Å": 0.0, "largest move of a host atom, Å": 0.03, "strain energy of the fixed cell, eV": 0.0, "atoms around the guest (x y z from it, Å)": "Os -1.50 -1.50 -1.50; Os 1.50 -1.50 -1.50; Os -1.50 -1.50 1.50; Os -1.50 1.51 -1.50; Os 1.50 1.50 -1.50; Os 1.50 -1.50 1.50; Os -1.50 1.50 1.50; Os 1.50 1.50 1.50; Al 0.00 0.00 -3.02; Al 0.00 0.00 3.02; Al 0.00 -3.03 0.00; Al -3.03 0.01 0.00; Al 3.03 0.00 0.00; Al 0.00 3.03 0.00"}}}, "compared": {"Os-rich": {"lowest of these sites": {"r²SCAN": "Al site", "PBEsol": "Al site", "RPBE": "Al site", "optB86b-vdW": "Al site"}, "each route's highest saddle over the guest on its lowest site, eV": {"by Os vacancies": {"r²SCAN": 5.02, "PBEsol": 4.74, "RPBE": 4.4, "optB86b-vdW": 4.52}, "by Al vacancies": {"r²SCAN": 7.58, "PBEsol": 7.3, "RPBE": 6.71, "optB86b-vdW": 6.94}}, "lowest of these routes": {"r²SCAN": "by Os vacancies", "PBEsol": "by Os vacancies", "RPBE": "by Os vacancies", "optB86b-vdW": "by Os vacancies"}}, "Al-rich": {"lowest of these sites": {"r²SCAN": "Os site", "PBEsol": "Os site", "RPBE": "Os site", "optB86b-vdW": "Os site"}, "each route's highest saddle over the guest on its lowest site, eV": {"by Os vacancies": {"r²SCAN": 3.31, "PBEsol": 3.59, "RPBE": 3.16, "optB86b-vdW": 3.34}, "by Al vacancies": {"r²SCAN": 9.4, "PBEsol": 8.97, "RPBE": 8.37, "optB86b-vdW": 8.71}}, "lowest of these routes": {"r²SCAN": "by Os vacancies", "PBEsol": "by Os vacancies", "RPBE": "by Os vacancies", "optB86b-vdW": "by Os vacancies"}}}, "notes_on_the_results": {"doubts": ["The route by Os vacancies has doubts, which its own record lists.", "The route by Al vacancies has doubts, which its own record lists."]}, "run_times": ["r²SCAN relaxation of the perfect supercell, in our DFT code (108 atoms): 31 s on 16 vCPUs (AMD EPYC).", "r²SCAN single points at the full cutoff, on the fine mesh with a search for lower electronic states, and on the coarse mesh, in our DFT code, 3 runs (108 atoms): 37 to 50 s each on one H100.", "single points in PBEsol, RPBE, optB86b-vdW, in our DFT code, 3 runs (108 atoms): 10 to 16 s each on one H100.", "relaxations of a reference crystal or molecule in each functional, in our DFT code, 8 runs (1 to 2 atoms): 6 to 21 s each on 8 vCPUs (AMD EPYC).", "a search for single sites' forms with the learned potential PET-MAD-S 1.6, which only proposes structures, 2 runs (108 atoms): 52 to 53 s each on 4 vCPUs (Intel Xeon).", "r²SCAN relaxations of one site, in our DFT code, 2 runs (108 atoms): 119 to 200 s each on 8 vCPUs (AMD EPYC 9755)."]}